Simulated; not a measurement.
{"reaction": "[ZnCl(OMe)]2 → 2 ZnCl(OMe)", "what": "Splitting the dimer of chloro(methoxo)zinc, in the gas", "ligands": {"OMe": "methoxo"}, "about": "Each species is calculated as one uncharged molecule in vacuum, in its lowest form found, whatever its form in a real solid, liquid or vapour. Molecules are chosen to fill series, and some have never been made.", "series": ["Splitting the dimer of Zn(OMe)Z, in the gas", "Splitting the dimer of ZnClZ, in the gas"], "method": {"program": "The DFT code, in Gaussian basis sets, with all electrons and scalar relativity (X2C).", "structures": "Shapes, conformers and spins were searched with the learned potential OrbMol-v2. The lowest few of each spin were then relaxed in PBE0-D3(BJ), which also gave the harmonic vibrations. That used x2c-TZVPPall on C and H, and the energies' basis on other atoms.", "energies": "Single points on those structures, each with a search for lower electronic states, in x2c-TZVPPall (quadruple zeta from K on) with added diffuse functions, and with no counterpoise correction. Open shells are unrestricted, and so is a singlet where that lowers it. Each species has the spin that is lowest in ωB97M-V, which is the main method. ωB97M(2) is a double hybrid.", "CCSD(T)": "On restricted Hartree–Fock orbitals, in x2c-TZVPPall, plus MP2's change on going to x2c-QZVPPall with added diffuse functions. Hf to Hg instead have cc-pwCVTZ-PP and cc-pwCVQZ-PP, with core potentials. The valence is correlated, with any shells just under it, and the rest is frozen. It isn't extrapolated to a complete basis.", "thermal_terms": "An ideal gas at 1 bar, of rigid rotors with PBE0-D3(BJ)'s unscaled harmonic vibrations. The entropy of modes under about 100 cm⁻¹ is damped by Grimme's formula. Only one conformer counts, so entropies and free energies of floppy molecules are rough. All the methods share these terms, and the spin–orbit shift.", "charges_and_bond_orders": "Intrinsic charges and spin populations come from the DFT code's own form of intrinsic atomic orbitals, and bond orders are Wiberg–Mayer indices in similar orbitals.", "spin_orbit_coupling": "Only degenerate radicals' first-order lowering is counted, from their PBE0 orbitals, or for a free atom from the DFT code's built-in PBE atom."}, "check_against_measurements": "This reaction counts as unchecked, as the check had too few cases like it. On 20 measured enthalpies of splitting dimers (halides of Li, Na, K, Al, Ga, In, Sn and Fe, and Al2Me6), ωB97M-V is off by a mean of 5 kJ/mol (3.1%), and passes the marks that were set beforehand.", "check_of_the_search": "Of 139 random reactions that were searched again, with 2.5 times the effort and other random starts, 0 of 263 species and 2 of 32 saddles came out over 4 kJ/mol lower. The largest fall in a barrier was 41 kJ/mol (13%). The reaction enthalpies moved by a mean of 0.1 kJ/mol (0.04%). That leaves out 1 whose repeat hadn't ended.", "products_less_reactants": {"enthalpy_at_298_K_kJ_per_mol": {"ωB97M-V": 188.0, "PBE0-D3(BJ)": 182.3, "r²SCAN-D4": 184.8, "ωB97M(2)": 191.5, "CCSD(T)": 206.9}, "agreement": "The 5 values agree on its sign. They span 25 kJ/mol, or 13% of ωB97M-V's.", "its_parts_kJ_per_mol": {"ωB97M-V electronic energy": 194.7, "spin–orbit shift": 0.0, "PBE0-D3(BJ) zero-point energy": -5.1, "heating to 298 K": -1.6}, "PBE0-D3(BJ)_entropy_at_298_K_J_per_mol_K": 176, "ωB97M-V_Gibbs_energy_at_1_bar_kJ_per_mol": {"298 K": 136, "500 K": 97, "700 K": 58}, "D3(BJ)_dispersion's_part_of_PBE0's_value_kJ_per_mol": 14.3}, "ceilings_on_the_rate": {"method": "A rough ceiling, as no path was searched: the equilibrium constant, times the rate at which the two products would rejoin if every collision of hard spheres 5 Å across did so, and at most kT/h. A barrier to rejoining, a change of spin or the need to line up makes the real rate lower, perhaps by powers of ten. It's the forward rate alone, in the high-pressure limit, so a small molecule at a reactor's pressure can be far slower, and a surface far faster. The rates aren't checked against measurements, and an error of 10 kJ/mol changes one 8-fold at 300 °C. The methods share their entropies, whose error can be tenfold too, and isn't in the spread.", "200 °C": {"log10_of_the_rate_per_s": {"ωB97M-V": -1.9, "PBE0-D3(BJ)": -1.3, "r²SCAN-D4": -1.5, "ωB97M(2)": -2.3, "CCSD(T)": -4.0}, "spread_across_methods_in_powers_of_ten": 2.7, "in_ωB97M-V": {"set_by": "the products' parting", "ΔH_kJ_per_mol": 185, "log10_of_the_prefactor_of_exp(−ΔH/RT)_per_s": 18.6}}, "300 °C": {"log10_of_the_rate_per_s": {"ωB97M-V": 1.8, "PBE0-D3(BJ)": 2.3, "r²SCAN-D4": 2.1, "ωB97M(2)": 1.5, "CCSD(T)": 0.1}, "spread_across_methods_in_powers_of_ten": 2.2, "in_ωB97M-V": {"set_by": "the products' parting", "ΔH_kJ_per_mol": 184, "log10_of_the_prefactor_of_exp(−ΔH/RT)_per_s": 18.5}}, "400 °C": {"log10_of_the_rate_per_s": {"ωB97M-V": 4.4, "PBE0-D3(BJ)": 4.8, "r²SCAN-D4": 4.6, "ωB97M(2)": 4.1, "CCSD(T)": 2.9}, "spread_across_methods_in_powers_of_ten": 1.9, "in_ωB97M-V": {"set_by": "the products' parting", "ΔH_kJ_per_mol": 182, "log10_of_the_prefactor_of_exp(−ΔH/RT)_per_s": 18.5}}}, "species": [{"species": "[ZnCl(OMe)]2", "name": "chloro(methoxo)zinc dimer", "formula": "C2H6Cl2O2Zn2", "spin": "singlet", "starts_relaxed": {"by the learned potential": 64, "by DFT, until clearly higher": 1}, "in_PBE0-D3(BJ)": {"bonds_to_the_centre": [{"ligand": "Cl", "count": 2, "distances_Å": {"Zn–Cl": 2.097}, "bond_order": 0.5, "relaxed_force_constant_N_per_m": 241, "ligand's_intrinsic_charge_e": -0.69}, {"ligand": "OMe", "count": 2, "binds": "bridging", "distances_Å": {"Zn–O": [1.919, 1.919]}, "sum_of_those_bonds'_orders": 0.47, "ligand's_intrinsic_charge_e": -0.74}], "angles_degrees": {"Cl–Zn–O": [139], "O–Zn–O": [82]}, "distance_between_the_centres_Å": 2.891, "bond_order_between_the_centres": 0.0, "centre's_charge_e": {"intrinsic": 1.43, "Bader": 1.24}, "dipole_moment_D": 0.02, "highest_filled_level_eV": -8.29, "orbital_gap_eV": 6.87, "zero_point_energy_kJ_per_mol": 228.8, "entropy_at_298_K_J_per_mol_K": 483, "strongest_harmonic_infrared_bands_[cm⁻¹,km/mol]": [[354, 66], [545, 283], [1113, 489], [3025, 144], [3096, 52]], "atoms_Å": "Zn 0.000 0.000 0.000; Cl -0.580 1.637 -1.175; C -1.802 -0.825 2.302; O -0.612 -0.948 1.553; H -2.580 -1.486 1.911; H -1.620 -1.084 3.347; H -2.170 0.203 2.262; Zn 0.789 -2.256 1.627; Cl 1.365 -3.895 2.802; C 2.596 -1.425 -0.667; O 1.401 -1.308 0.074; H 3.397 -0.834 -0.213; H 2.443 -1.073 -1.690; H 2.915 -2.469 -0.706"}}, {"species": "ZnCl(OMe)", "name": "chloro(methoxo)zinc", "formula": "CH3ClOZn", "spin": "singlet", "starts_relaxed": {"by the learned potential": 32, "by DFT, until clearly higher": 3}, "in_PBE0-D3(BJ)": {"bonds_to_the_centre": [{"ligand": "Cl", "count": 1, "distances_Å": {"Zn–Cl": 2.065}, "bond_order": 0.52, "relaxed_force_constant_N_per_m": 270, "ligand's_intrinsic_charge_e": -0.67}, {"ligand": "OMe", "count": 1, "distances_Å": {"Zn–O": 1.752}, "bond_order": 0.47, "relaxed_force_constant_N_per_m": 369, "ligand's_intrinsic_charge_e": -0.71}], "angles_degrees": {"Cl–Zn–O": [175]}, "centre's_charge_e": {"intrinsic": 1.38, "Bader": 1.17}, "dipole_moment_D": 1.52, "highest_filled_level_eV": -7.79, "orbital_gap_eV": 6.45, "zero_point_energy_kJ_per_mol": 111.8, "entropy_at_298_K_J_per_mol_K": 329, "strongest_harmonic_infrared_bands_[cm⁻¹,km/mol]": [[642, 62], [1133, 224], [2993, 105], [3047, 50], [3079, 34]], "atoms_Å": "Zn 0.000 0.000 0.000; Cl 1.305 -1.469 -0.636; C -1.263 1.876 1.664; O -1.163 1.243 0.413; H -1.492 1.175 2.475; H -0.351 2.422 1.934; H -2.080 2.601 1.613"}}], "notes_on_the_results": {"remarks": ["The dimer is bridged by 2 OMe."]}, "run_times": ["search over shapes, conformers and spins, with the learned potential OrbMol-v2, 2 runs (7 to 14 atoms): 25 to 108 s each on 4 vCPUs (AMD EPYC, Intel Xeon).", "PBE0-D3(BJ) relaxations and vibrations, in the DFT code (14 atoms): 270 s on 8 vCPUs (AMD EPYC).", "single points in four functionals, with PBE0's charges and bond orders, in the DFT code (14 atoms): 94 s on 8 vCPUs (AMD EPYC).", "PBE0-D3(BJ) relaxations and vibrations, in the DFT code (7 atoms): 164 s on 4 vCPUs (AMD EPYC).", "single points in four functionals, with PBE0's charges and bond orders, in the DFT code (7 atoms): 60 s on 4 vCPUs (AMD EPYC).", "CCSD(T) in a triple-zeta basis, and MP2 in a quadruple-zeta one, in the DFT code (14 atoms): 612 s on 16 vCPUs (AMD EPYC).", "CCSD(T) in a triple-zeta basis, and MP2 in a quadruple-zeta one, in the DFT code (7 atoms): 33 s on 8 vCPUs (AMD EPYC)."]}